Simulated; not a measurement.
{"formula": "CaPdAuGa2", "space_group": "P4/nmm", "property": "relaxed structure and formation energy", "method": {"name": "r²SCAN", "program": "our DFT code", "known_error": "On alloys and other crystals with few anions or none in our tests, it missed measured formation enthalpies by 0.05 eV per atom and volumes by 1.5% on average. Its competing phases and elements may have used any of our builds. Put on one zero, their energies agreed within 0.13 meV per atom in nine of ten, but about one magnetic run in fifty ended in another state."}, "notes": ["The values with spin–orbit coupling rest on a further run, with no atom moved. All the others leave it out. In our tests on six compounds, our DFT code and VASP differed by 0.01 eV per atom on average in the coupling's effect on the formation energy.", "The hull is built from a list of measured and predicted phases of these elements, in the same method. Most of those were relaxed by a learned potential and then loosely by DFT, which in a few left the potential's cell as it was.", "In our tests the cohesive energies of 22 transition metals missed by 0.4 eV per atom on average, and a compound carries its elements' errors in proportion.", "The states at the Fermi level are averaged over about 0.1 eV.", "A label such as Ga1 counts that element's sites, in the structure's order.", "The formation energy is relative to fcc Ca, fcc Pd (ferromagnetic in r²SCAN, unlike the real metal; the moments lower that metal by about 10 meV per Pd atom), fcc Au and α-Ga.", "Our list of phases has no other structure of this formula, so none was compared."], "values": {"formation_energy_eV_per_atom": -0.706, "energy_above_hull_meV_per_atom": 22, "cohesive_energy_eV_per_atom": 3.76, "band_gap_eV": 0.0, "states_at_fermi_level_per_eV_per_atom": 0.39, "unenhanced_sommerfeld_coefficient_mJ_per_K2_per_mol_of_atoms": 0.93, "density_g_per_cm3": 8.3, "volume_Å3_per_atom": 19.32, "magnetic_order": "none", "formation_energy_with_spin_orbit_eV_per_atom": -0.718, "band_gap_with_spin_orbit_eV": 0.0, "states_at_fermi_level_with_spin_orbit_per_eV_per_atom": 0.39, "dimensions_of_bonding": 3, "is_polar": false, "nearest_neighbours_Å": {"Pd–Ga": 2.51, "Au–Ga": 2.54, "Ca–Au": 3.17}, "neighbours": {"Ca": "4 Au at 3.17 Å, 8 Ga (4 at 3.26 and 4 at 3.47 Å) and 4 Pd at 3.47 Å", "Pd": "4 Ga at 2.51 Å, 4 Pd at 2.95 Å and 4 Ca at 3.47 Å [distorted cuboctahedron]", "Au": "5 Ga (1 at 2.54 and 4 at 2.63 Å) and 4 Ca at 3.17 Å", "Ga1": "4 Au at 2.63 Å, 4 Ga at 2.95 Å and 4 Ca at 3.47 Å [distorted cuboctahedron]", "Ga2": "4 Pd at 2.51 Å, 1 Au at 2.54 Å and 4 Ca at 3.26 Å"}, "lowest_mixture_of_other_formulas": [{"formula": "CaAuGa", "space_group": "Imm2", "share_of_atoms": 0.6, "formation_energy_eV_per_atom": -0.776, "structure_is_by_analogy": true}, {"formula": "PdGa", "space_group": "P2_13", "share_of_atoms": 0.4, "formation_energy_eV_per_atom": -0.656, "structure_is_from": "the Materials Project"}], "energy_above_that_mixture_meV_per_atom": 22}, "structure": {"origin_choice": 2, "cell": {"a": 4.175, "c": 11.08}, "sites": [["Ca", "2c", 0.25, 0.25, 0.2499], ["Pd", "2a", 0.75, 0.25, 0], ["Au", "2c", 0.25, 0.25, 0.6449], ["Ga", "2b", 0.75, 0.25, 0.5], ["Ga", "2c", 0.25, 0.25, 0.8739]], "relaxed_in": "r²SCAN", "before_relaxation": {"source": "a calculated one from the Open Quantum Materials Database", "space_group": "P4/nmm", "origin_choice": 2, "cell": {"a": 4.224, "c": 11.213}, "sites": [["Ca", "2c", 0.25, 0.25, 0.246], ["Pd", "2a", 0.75, 0.25, 0], ["Au", "2c", 0.25, 0.25, 0.6466], ["Ga", "2b", 0.75, 0.25, 0.5], ["Ga", "2c", 0.25, 0.25, 0.8747]]}}, "notes_on_the_results": {"notes": ["DFT reaches this structure both by itself and after a learned potential has taken the relaxation's first steps. No distortion of lower symmetry was looked for, except any that an order of spins or orbitals brings, so the crystal may be unstable against one.", "The CaAuGa in the mixture lies 7 meV per atom below a measured form, which is in space group Pnma (COD 1510615).", "No lower state came from starting with parallel or opposed spins."]}, "run_times": {"relaxation_and_ground_state": ["The learned potential PET-MAD, first guess at the structure, which DFT may not use (10 atoms): 13 s on 4 vCPUs (AMD EPYC).", "Our DFT code, r²SCAN single point, 10 runs (10 atoms): from 11 s (196 k-points, light settings) to 24 s (196 k-points, spin-polarised, light settings) on 4 vCPUs (AMD EPYC), summing to 2.6 min.", "Our DFT code, r²SCAN single point, 3 runs (20 atoms, spin-polarised, light settings): from 13 s (98 k-points) to 23 s (108 k-points) on 16 vCPUs (AMD EPYC), summing to 55 s.", "Our DFT code, r²SCAN relaxation, 6 runs (10 atoms): from 13 s (100 k-points, 2 steps) to 37 s (196 k-points, 9 steps) on 4 vCPUs (AMD EPYC), summing to 2.4 min.", "Our DFT code, r²SCAN relaxation (10 atoms, 432 k-points, 5 steps): 17 s on 16 vCPUs (AMD EPYC).", "Our DFT code, r²SCAN single point with band energies (10 atoms, 256 k-points, bands at 115 k-points): 11 s on 16 vCPUs (AMD EPYC).", "Our DFT code, r²SCAN single point with density of states (10 atoms, 147 k-points, 1,176-point k-mesh for the density of states): 8 s on 16 vCPUs (AMD EPYC).", "Our DFT code, r²SCAN+SOC single point with density of states (10 atoms, 147 k-points, 1,176-point k-mesh for the density of states): 29 s on 16 vCPUs (AMD EPYC).", "Together these used 53 vCPU-minutes."]}}